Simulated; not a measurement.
{"formula": "Ga2O3", "space_group": "C2/m", "property": "the electronic and static permittivities, Born charges and optical vibrations at Γ", "method": {"name": "the dielectric response, starting from the crystal as relaxed in HSEsol", "program": "our DFT code", "run_in": "HSEsol", "as_run": ["Our DFT code calculated the response to a field and the vibrations at Γ by perturbation theory in HSEsol, for the relaxed crystal. The force constants come from a coarser k-mesh than usual, and are corrected by the change that r²SCAN shows between the two."], "by_quantity": ["birefringence: HSEsol, of the electrons alone, at long wavelengths; in size", "refractive index: HSEsol, of the electrons alone, at long wavelengths"], "in_general": "Perturbation theory gives the electronic permittivity and, except in most magnets, the Born charges. Where it can't take the ground state's functional, another stands in. Harmonic vibrations give the ions' part. Against measurements, r²SCAN's electronic permittivity was typically 5% off (HSE06's 2%), at worst 31% high or 66% low, and the top frequency 3%. Across 120 crystals, r²SCAN's static permittivity was typically 4% off below 20, and 21% above. Our DFT code gives the electrons' response and force constants. A repeat uses VASP. Our own scripts take slopes where runs give only forces or Berry phases, impose symmetry and sum rules, find the modes, and apply Gonze and Lee's formulas."}, "notes": ["Our DFT code calculated the response to a field and the vibrations at Γ by perturbation theory in HSEsol, for the relaxed crystal. The force constants come from a coarser k-mesh than usual, and are corrected by the change that r²SCAN shows between the two."], "structure": {"cell": {"a": 12.163, "b": 3.018, "c": 5.762, "beta": 103.82}, "sites": [["Ga", "4i", 0.0905, 0, 0.2946], ["Ga", "4i", 0.3412, 0, 0.1853], ["O", "4i", 0.1641, 0, 0.6093], ["O", "4i", 0.1734, 0, 0.0634], ["O", "4i", 0.4963, 0, 0.7565]], "relaxed_in": "HSEsol", "starting_structure": "a measured one from the Crystallography Open Database"}, "values": {"electronic_permittivity": 3.59, "static_permittivity": 10.5, "refractive_index": 1.895, "birefringence": 0.035, "lowest_optical_vibration_at_Γ_in_cm⁻¹": 113, "highest_vibration_at_Γ_without_the_longitudinal_shift_in_cm⁻¹": 785, "highest_vibration_at_Γ_with_the_longitudinal_shift_in_cm⁻¹": 815}, "notes_on_the_results": {"notes": ["Electronic permittivity ε∞, with the ions held: 3.65 along b, and from 3.52 to 3.60 in the plane of a and c, with a mean of 3.59. Well below the gap and above the vibrations, the mean gives a refractive index of 1.895, and the birefringence is 0.035.", "Born charges in e, as means over directions: Ga1 +2.89 (principal values +2.64, +2.89 and +3.15), Ga2 +3.28, O1 −2.02 (principal values −2.48, −2.11 and −1.48), O2 −2.17 (principal values −2.47, −2.05 and −1.98), O3 −1.98 (principal values −2.31, −2.24 and −1.38).", "Static permittivity, with the ions free and the cell held: 10.0 along b, and from 9.65 to 12.0 in the plane of a and c, with a mean of 10.5. Of the 6.96 that the ions add to the mean, 1.84 comes from the vibration at 214 cm⁻¹ (kinetic energy 84% O and 16% Ga), 1.10 from that at 304 cm⁻¹ (92% O) and 1.04 from that at 441 cm⁻¹ (86% O and 14% Ga). The polar vibrations' mean frequency, weighted by what each adds and taken over inverse squares, is 298 cm⁻¹.", "Optical vibrations at Γ, without the longitudinal shift, run from 113 to 785 cm⁻¹, and number 27. The lowest one's kinetic energy is 90% Ga, and the highest one's 98% O. With the field that a long polar wave brings, the highest frequency in any direction is 815 cm⁻¹, and that vibration's kinetic energy is 86% O and 14% Ga."]}, "run_times": {"this_calculation": ["Our DFT code, HSEsol DFPT Γ-point phonons with their ground state (10 atoms, 36 k-points): 6.1 min on 16 vCPUs (AMD EPYC).", "Our DFT code, r²SCAN DFPT Γ-point phonons with their ground state, 2 runs (10 atoms): 91 s (36 k-points) and 3.5 min (96 k-points) on 16 vCPUs.", "Our DFT code, HSEsol single point (10 atoms, 24 k-points): 13 s on 16 vCPUs (AMD EPYC).", "Our DFT code, HSEsol DFPT permittivity and Born charges with their ground state, 2 runs (10 atoms): 2.8 min (24 k-points) and 20 min (96 k-points) on 16 vCPUs.", "Together these used 9.1 vCPU-hours."]}}